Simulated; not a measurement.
{"formula": "SrSeS2", "space_group": "C2/c", "property": "electric field gradients and quadrupole couplings", "method": {"name": "r²SCAN+rVV10", "program": "dft", "known_error": "In our tests on 74 crystals, 83 quadrupole couplings of various elements lay typically 10% from the measured ones, and within 25% four times in five, though small ones can be far off."}, "notes": ["The gradients are for atoms at rest. Vzz is the tensor's principal value of largest size. A coupling is the size of eQVzz/h, for the isotope's tabulated quadrupole moment Q (Stone, IAEA, INDC(NDS)-0833, 2021)."], "caution": "The crystal's structure or ground state is in some doubt; see the notes after the results.", "structure": {"cell": {"a": 8.299, "b": 7.421, "c": 8.26, "beta": 120.19}, "sites": [["Sr", "4e", 0, 0.1182, 0.25], ["Se", "4e", 0, 0.6009, 0.25], ["S", "8f", 0.1445, 0.2078, 0.6567]], "relaxed_in": "r²SCAN+rVV10", "starting_structure": "a calculated one from the Alexandria database"}, "values": {"sites": {"Sr": {"Vzz_1e21_V_per_m2": -3.94, "asymmetry": 0.0, "isotope": "87Sr", "quadrupole_coupling_size_MHz": 29.1, "highest_NQR_line_MHz": 4.85}, "Se": {"Vzz_1e21_V_per_m2": -70.9, "asymmetry": 0.32}, "S": {"Vzz_1e21_V_per_m2": 25.4, "asymmetry": 0.12, "Vzz_axis": "towards a neighbouring Se", "isotope": "33S", "quadrupole_coupling_size_MHz": 42.6, "highest_NQR_line_MHz": 21.3}}}, "ground_state": {"method": "r²SCAN+rVV10", "program": "dft", "energy_above_hull_meV_per_atom": 99, "magnetic_order": "none"}, "notes_on_the_results": {"notes": ["Among the atoms of S, Vzz lies along 2 different directions.", "By Löwdin's projections, S's p orbital along the axis of Vzz holds 1.09 electrons, and the two across it 1.74 each on average. These counts move charge from anions to cations, so they compare only between sites with like neighbours, and to about 0.03 electron. In our tests such counts followed large changes of a gradient, but not always those of about 10%.", "The remaining notes are on the crystal's structure and ground state.", "Started from a learned potential's guess instead, DFT relaxes the crystal into another form, with space group C2/c and 27.64 Å³ per atom, which is 21 meV per atom lower, and which the energy above the hull doesn't count.", "At its size, the gap in r²SCAN+rVV10 is typically 20 to 40% too narrow, by our tests, and can be under half the real one."]}, "run_times": {"this_property": ["r²SCAN+rVV10 single point with electric field gradients (8 atoms, 175 k-points): 19 s on 4 vCPUs (AMD EPYC).", "r²SCAN+rVV10 single point (8 atoms, 175 k-points): 28 s on 4 vCPUs (AMD EPYC).", "Together these used 3.1 vCPU-minutes."]}}